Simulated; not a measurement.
{"material": "amorphous Ga₂O₃", "defect": "S in place of Ga", "method": "These results are calculated by density functional theory, in the hybrid HSE06 unless a key names another functional. The film is modelled by 6 periodic cells, with no surface, which were chosen from 8 for a low energy and a wide gap. First the learned potential PET-MAD-S 1.6 quenched them from the melt at about 50 K/ps, with springs to keep hot anions from pairing. r²SCAN then aged each by keeping whichever of over 100 local disturbances lowered it, and r²SCAN+rVV10 relaxed it to zero stress. Plain r²SCAN then relaxed its atoms once more. Each site is a random Ga atom of a cell. The film only relaxes about the defect, and isn't melted or annealed with it, so an impurity that was there during growth may be bonded otherwise. Our plane-wave PAW DFT code relaxed each charge at fixed volume and spin, first in r²SCAN (500 eV) from distorted starts and from the neighbouring charges' structures, and then in HSE06 (450 eV) from the best of those, at the k-point (¼, ¼, ¼), with Γ too for the band edges. Spin–orbit coupling and zero-point motion are left out. Charged cells have Kumagai and Oba's correction, and vertical levels that of Gake et al., both in our own code, with the film's dielectric constants from perturbation theory in r²SCAN, at Γ in one to three of its cells.", "known_error": "In our tests, mostly on vacancies, H and main-group guests in oxides and nitrides, a site's thermodynamic level in HSE06 moved by 0.05 eV in VASP at the same structures (root mean square), by 0.2 in a cell four times as large, and by 0.2 with 60% more starts, which moved a mean of six sites by 0.1. Most hardly moved, and a few by 1 eV or more. Those starts moved HSE06's vertical levels by 0.4 eV, and formation energies in both HSE06 and r²SCAN by 0.2, apart from two sites in Si₃N₄. Where we compared them, HSE06's gaps of such cells lay from about 1.5 eV under measured ones (SiO₂ and AlN) to about 1 over (Nb₂O₅), so whether a level near an edge is in a real film's gap isn't settled.", "check_against_measurements": "In HSE06, eleven vertical levels in amorphous oxides were 0.9 eV from measured absorption, photoemission and detrapping energies (root mean square), which misses our bar of 0.6, though an absorption also has the attraction that these leave out. The error in a change was 1.2 eV, against 2.1 for predicting none. HSE06's thermodynamic levels in two silicate glasses failed against redox potentials in melts: under 80% of pairs were in order, and changes were worse than predicting none. A melt compensates each charge and these cells don't, and the errors follow the defect's charge, by about 1 eV for each unit.", "definitions": "A level is the Fermi level at which two relaxed charges are equal in energy, whatever barrier lies between them. A vertical level keeps the atoms of its first charge, and has no attraction between electron and hole. Each method's edges are its own highest filled and lowest empty levels of the same cell with nothing added. They can be tail states, and they and the film's own traps can lie on the miscoordinated atoms that a fast quench leaves. U is the level at which a charge gains an electron less that at which it loses one. It is given only at sites where every carrier is on or beside the defect, and the spin on the S changes in both steps with no bond between anions made or broken, so its mean needn't be the difference of the mean levels. A carrier counts as spread if under about half of it lies in a sphere of 15 atoms' volume. So small a cell can't hold a shallow, hydrogen-like state. A state with no unpaired electron is spin-restricted. Each method has its own state of each charge, which is the lowest that it found, except that one with a spread carrier has to be 0.7 eV lower to count, and one with a carrier trapped elsewhere 0.5 eV. Charges that weren't tried can be lower, as the film itself can trap further carriers. A bond is any contact within 0.45 Å of the covalent radii's sum that no third atom bridges at over 80°. Formation energies have the Fermi level at the method's own valence edge, and exchange atoms with orthorhombic S₈ and α-Ga. They leave out what the glass itself gained, where undoing the defect shows a gain. If the S held all the change, its formal valence would be the charge plus 3. An atom's spin or share is that in its Voronoi cell.", "charges_tried": ["+3", "+2", "+1", "0"], "site": "5 of 6", "place_angstrom": [6.39, 2.27, 8.42], "bonds_of_the_Ga_that_was_there_in_r2scan": "O at 1.87, O at 1.87, O at 1.88, O at 1.90 Å", "the_host_cells_atoms_by_number_of_bonds_in_r2scan": {"Ga": {"4": 17, "5": 22, "6": 3}, "O": {"2": 1, "3": 54, "4": 8}}, "structure_before_relaxing_made_from_the_r2scan_host": {"lattice_angstrom": [[10.882, 0.037, -0.084], [0.038, 10.499, -0.013], [-0.081, -0.012, 10.532]], "positions_angstrom": {"Ga1": [7.03, 3.82, 4.78], "Ga2": [2.25, 4.35, 4.91], "Ga3": [0.13, 8.71, 8.74], "Ga4": [3.5, 2.39, 10.21], "Ga5": [4.71, 9.32, 2.86], "Ga6": [4.74, 5.57, 3.38], "Ga7": [6.81, 8.85, 5.44], "Ga8": [7.49, 9.39, 2.06], "Ga9": [9.65, 9.71, 4.56], "Ga10": [5.75, 0.45, 0.28], "Ga11": [3.3, 2.16, 6.96], "Ga12": [8.71, 1.4, 6.09], "Ga13": [9.72, 4.22, 1.78], "Ga14": [6.18, 3.78, 1.15], "Ga15": [8.01, 6.52, 3.33], "Ga16": [10.08, 4.19, 5.67], "Ga17": [5.25, 7.58, 8.38], "Ga18": [0.63, 6.13, 3.08], "Ga19": [3.73, 9.44, 6.24], "Ga20": [4.33, 2.37, 3.46], "Ga21": [3.18, 7.29, 1.44], "Ga22": [5.77, 1.2, 5.47], "Ga23": [9.52, 2.74, 8.77], "Ga24": [3.07, 5.84, 9.56], "Ga25": [6.02, 7.25, 0.77], "Ga26": [4.87, 4.76, 6.8], "Ga27": [2.9, 10.19, 8.76], "Ga28": [0.58, 1.2, -0.06], "Ga29": [8.49, 0.08, 9.2], "Ga30": [8.65, 1.69, 1.49], "Ga31": [2.4, 0.4, 1.94], "Ga32": [0.32, 1.85, 3.88], "Ga33": [8.45, 7.88, 9.49], "Ga34": [7.88, 5.08, 9.71], "Ga35": [0.38, 5.89, -0.16], "Ga36": [10.35, 8.97, 1.28], "Ga37": [7.83, 6.4, 6.58], "Ga38": [0.29, 7.05, 6.09], "Ga39": [1.63, 9.01, 3.83], "Ga40": [1.24, 3.59, 8.26], "Ga41": [2.48, 4.13, 1.76], "O42": [3.3, 8.77, 4.62], "O43": [4.2, 0.75, 2.54], "O44": [6.68, 0.57, 9.2], "O45": [1.09, 10.23, 9.18], "O46": [3.31, 4.25, 0.1], "O47": [1.93, 6.86, 0.17], "O48": [5.47, 10.03, 6.07], "O49": [6.59, 7.87, 9.62], "O50": [7.78, 3.4, 8.97], "O51": [6.71, 4.86, 6.34], "O52": [6.95, 1.89, 6.66], "O53": [4.81, 3.92, 2.36], "O54": [4.06, 1.87, 5.28], "O55": [8.02, 7.46, 4.92], "O56": [10.19, 2.4, 2.28], "O57": [9.59, 5.05, 0.06], "O58": [0.23, 2.86, 9.76], "O59": [0.67, 10.34, 1.18], "O60": [6.36, 7.61, 6.83], "O61": [7.96, 3.42, 1.56], "O62": [9.43, 1.32, -0.16], "O63": [10.18, 0.94, 4.99], "O64": [4.86, 3.08, 7.71], "O65": [0.5, 3.53, 4.64], "O66": [2.97, 9.03, 2.12], "O67": [3.84, 8.72, 7.99], "O68": [7.64, 7.46, 1.82], "O69": [0.21, 8.63, 5.06], "O70": [11.5, 7.93, 2.47], "O71": [10.33, 7.66, 10.18], "O72": [4.34, 5.92, 8.11], "O73": [3.88, 0.43, 10.1], "O74": [8.68, 3.15, 5.12], "O75": [9.2, 9.07, 8.25], "O76": [1.01, 7.71, 7.57], "O77": [4.12, 4.98, 5.07], "O78": [0.69, 4.83, 1.65], "O79": [2.37, 3.75, 6.66], "O80": [9.24, 1.18, 7.84], "O81": [6.21, 2.33, 4.04], "O82": [9.22, -0.9, 2.78], "O83": [6.7, 5.23, 3.6], "O84": [2.81, 5.82, 2.65], "O85": [6.5, 5.37, 0.25], "O86": [10.45, 3.56, 7.34], "O87": [1.27, 6.02, 4.84], "O88": [5.7, 9.27, 1.15], "O89": [4.94, 7.18, 2.47], "O90": [2.6, 3.2, 3.38], "O91": [2.5, 2.25, 8.68], "O92": [1.51, 0.41, 3.61], "O93": [8.66, 9.34, 0.27], "O94": [6.35, 9.35, 3.68], "O95": [9.68, 5.94, 6.08], "O96": [2.8, 0.35, 7.02], "O97": [7.14, 0.73, 1.64], "O98": [4.34, 7.11, -0.1], "O99": [8.36, 6.29, 8.43], "O100": [9.62, 5.59, 3.08], "O101": [5.41, 2.44, 10.53], "O102": [2.17, 1.97, 0.94], "O103": [1.34, 5.28, 8.9], "O104": [8.18, 10.11, 5.59], "S105": [6.39, 2.27, 8.42]}}, "gap_in_hse06_ev": 3.75, "gap_in_r2scan_ev": 2.52, "levels": [{"charges": "+3/+2", "above_valence_edge_in_hse06_ev": 3.38, "below_conduction_edge_in_hse06_ev": 0.37, "above_valence_edge_in_r2scan_ev": 2.2}, {"charges": "+2/+1", "above_valence_edge_in_hse06_ev": 1.12, "below_conduction_edge_in_hse06_ev": 2.63, "above_valence_edge_in_r2scan_ev": 0.35}, {"charges": "+1/0", "above_valence_edge_in_hse06_ev": 3.49, "below_conduction_edge_in_hse06_ev": 0.26, "above_valence_edge_in_r2scan_ev": 2.48}, {"charges": "+3/+1", "above_valence_edge_in_hse06_ev": 2.25, "below_conduction_edge_in_hse06_ev": 1.5, "above_valence_edge_in_r2scan_ev": 1.27}], "vertical_levels": [{"from_charge": "+2", "to_charge": "+3", "above_valence_edge_in_hse06_ev": -0.42, "below_conduction_edge_in_hse06_ev": 4.17, "notes_on_hse06": ["Here it lies within the valence band."]}, {"from_charge": "+2", "to_charge": "+1", "above_valence_edge_in_hse06_ev": 3.11, "below_conduction_edge_in_hse06_ev": 0.64}, {"from_charge": "0", "to_charge": "+1", "above_valence_edge_in_hse06_ev": 0.93, "below_conduction_edge_in_hse06_ev": 2.83}], "u_by_charge_in_hse06_ev": {"+2": -2.26, "+1": 2.37}, "states_in_hse06": [{"charge": "+3", "unpaired_electrons": 0, "lowest_of_the_charges_tried_at_fermi_levels": "below 2.25 eV", "formation_energy_in_r2scan_ev": -0.07, "correction_included_in_hse06_ev": 1.09, "bonds_of_the_added_S": "O at 1.45, O at 1.46, O at 1.47, O at 1.49 Å", "unpaired_electrons_tried_in_either_method": [0], "starts": {"HSE06": 1, "r²SCAN": 14}, "largest_force_ev_per_angstrom": 0.026, "relaxed_positions_of_atoms_that_moved_over_0.15_angstrom": {"Ga5": [4.73, 9.02, 3.0], "Ga7": [6.71, 8.72, 5.7], "Ga8": [7.67, 9.37, 1.65], "Ga9": [9.46, 9.67, 4.39], "Ga10": [5.41, 0.63, 1.03], "Ga11": [3.22, 1.8, 6.78], "Ga12": [8.84, 1.37, 6.01], "Ga17": [5.03, 7.69, 8.69], "Ga19": [2.65, 8.88, 6.65], "Ga22": [5.96, 0.84, 4.98], "Ga26": [5.03, 5.69, 6.55], "Ga27": [2.78, 10.45, 8.9], "Ga28": [0.5, 1.28, 0.05], "Ga29": [8.73, 0.09, 9.12], "Ga36": [10.51, 8.91, 1.19], "Ga38": [0.21, 7.04, 5.95], "O42": [2.88, 8.45, 4.94], "O44": [6.87, 0.6, 9.04], "O45": [0.94, 10.29, 9.22], "O48": [5.98, 9.86, 7.22], "O52": [6.72, 1.56, 6.75], "O54": [4.27, 1.62, 5.29], "O60": [6.01, 7.36, 6.81], "O63": [10.12, 0.85, 4.79], "O64": [4.8, 1.28, 8.11], "O66": [3.03, 9.01, 2.28], "O67": [3.61, 8.8, 8.26], "O69": [-0.01, 8.57, 4.93], "O73": [3.58, 0.33, 10.55], "O74": [8.59, 3.1, 5.31], "O76": [1.09, 7.91, 7.33], "O77": [4.06, 5.19, 5.09], "O79": [2.46, 3.49, 6.63], "O82": [9.25, -1.04, 2.61], "O86": [10.57, 3.5, 7.25], "O88": [5.76, 9.3, 1.42], "O89": [5.03, 7.19, 2.61], "O90": [2.68, 3.28, 3.5], "O91": [2.62, 2.12, 8.7], "O93": [8.74, 9.34, 0.1], "O94": [5.61, 9.59, 4.48], "O96": [2.42, 0.18, 7.02], "O101": [5.29, 2.33, 10.82], "O102": [2.12, 2.13, 1.08], "O104": [7.91, 10.27, 5.32], "S105": [6.09, 0.71, 7.8]}}, {"charge": "+2", "unpaired_electrons": 1, "carriers": "on or beside the defect", "formation_energy_in_r2scan_ev": 2.12, "correction_included_in_hse06_ev": 0.44, "bonds_of_the_added_S": "O at 1.47, O at 1.51, O at 1.51 Å", "atoms_with_most_spin": [{"atom": "S105", "spin": 0.36}, {"atom": "O50", "spin": 0.26, "from_the_added_atom_angstrom": 2.3, "bonds": "Ga at 1.80, Ga at 1.81 Å"}, {"atom": "O44", "spin": 0.12, "from_the_added_atom_angstrom": 1.5, "bonds": "S at 1.51, Ga at 1.96 Å"}, {"atom": "O64", "spin": 0.11, "from_the_added_atom_angstrom": 1.5, "bonds": "S at 1.47, Ga at 2.07 Å"}], "unpaired_electrons_tried_in_either_method": [1], "starts": {"HSE06": 1, "r²SCAN": 24}, "largest_force_ev_per_angstrom": 0.023, "relaxed_positions_of_atoms_that_moved_over_0.15_angstrom": {"Ga5": [4.69, 9.02, 3.08], "Ga7": [6.76, 8.81, 5.63], "Ga8": [7.61, 9.4, 1.83], "Ga10": [5.4, 0.59, 0.99], "Ga11": [3.28, 1.98, 6.87], "Ga12": [8.84, 1.35, 6.03], "Ga17": [5.1, 7.6, 8.68], "Ga19": [3.76, 9.37, 6.39], "Ga22": [5.77, 0.78, 5.12], "Ga26": [5.06, 5.69, 6.54], "O44": [6.72, 0.61, 8.86], "O48": [5.52, 9.98, 6.44], "O52": [6.86, 1.76, 6.67], "O54": [4.11, 1.66, 5.25], "O55": [7.93, 7.46, 5.03], "O60": [6.04, 7.36, 6.82], "O64": [4.98, 2.13, 8.05], "O67": [3.75, 8.73, 8.17], "O73": [3.64, 0.35, 10.41], "O77": [4.09, 5.22, 5.08], "O79": [2.45, 3.61, 6.63], "O82": [9.25, -1.04, 2.73], "O88": [5.73, 9.27, 1.37], "O89": [5.02, 7.2, 2.6], "O94": [6.11, 9.67, 4.03], "O96": [2.69, 0.24, 7.05], "O101": [5.31, 2.33, 10.81], "O102": [2.13, 2.09, 1.03], "S105": [6.42, 1.88, 8.1]}}, {"charge": "+1", "unpaired_electrons": 0, "carriers": "on or beside the defect", "lowest_of_the_charges_tried_at_fermi_levels": "above 2.25 eV and below 3.49 eV", "formation_energy_in_r2scan_ev": 2.47, "correction_included_in_hse06_ev": 0.03, "bonds_of_the_added_S": "O at 1.50, O at 1.54, O at 1.61 Å", "other_minima": [{"uncorrected_energy_over_this_in_hse06_ev": 0.18, "unpaired_electrons": 0}], "unpaired_electrons_tried_in_either_method": [0, 2], "starts": {"HSE06": 2, "r²SCAN": 42}, "largest_force_ev_per_angstrom": 0.037, "relaxed_positions_of_atoms_that_moved_over_0.15_angstrom": {"Ga2": [2.1, 4.51, 4.87], "Ga3": [0.22, 8.29, 8.62], "Ga5": [4.66, 9.02, 3.12], "Ga7": [6.93, 9.08, 5.57], "Ga8": [7.39, 9.43, 2.27], "Ga9": [9.82, 9.98, 4.45], "Ga10": [5.37, 0.53, 0.91], "Ga11": [3.14, 2.1, 6.81], "Ga12": [8.98, 1.44, 6.19], "Ga14": [6.17, 3.71, 1.33], "Ga18": [0.48, 6.21, 2.89], "Ga19": [3.87, 9.58, 6.32], "Ga20": [4.2, 2.29, 3.55], "Ga22": [5.57, 1.54, 5.85], "Ga23": [9.62, 2.82, 8.97], "Ga27": [2.81, 10.0, 8.88], "Ga28": [0.44, 1.7, 0.6], "Ga29": [9.01, 0.0, 9.18], "Ga30": [8.66, 1.53, 1.65], "Ga31": [2.54, 0.31, 1.71], "Ga32": [0.64, 2.03, 3.86], "Ga33": [8.5, 7.78, 9.37], "Ga34": [7.72, 4.97, 9.65], "Ga35": [0.46, 5.71, -0.26], "Ga36": [10.44, 9.19, 1.28], "Ga38": [0.19, 7.09, 5.85], "O42": [3.43, 8.87, 4.69], "O44": [7.13, 0.67, 9.19], "O45": [1.09, 9.72, 9.21], "O48": [5.6, 10.25, 6.28], "O50": [7.65, 3.11, 8.99], "O51": [6.68, 4.96, 6.21], "O52": [7.12, 1.8, 7.05], "O53": [4.73, 3.84, 2.5], "O54": [3.79, 1.45, 5.14], "O56": [10.39, 2.4, 2.15], "O57": [9.48, 4.56, -0.18], "O58": [0.43, 2.85, 9.76], "O59": [0.81, 10.47, 1.06], "O60": [6.45, 7.75, 6.86], "O61": [7.94, 3.26, 1.85], "O62": [9.45, 1.44, -0.05], "O63": [10.43, 1.13, 4.99], "O64": [4.83, 2.98, 6.92], "O65": [0.3, 3.75, 4.52], "O68": [7.65, 7.61, 1.86], "O69": [0.25, 8.74, 4.92], "O70": [11.39, 8.02, 2.34], "O71": [10.24, 7.22, 9.87], "O72": [4.49, 5.87, 8.13], "O73": [3.57, 0.34, 10.4], "O74": [8.61, 3.1, 5.29], "O75": [9.28, 8.93, 8.11], "O76": [1.07, 7.45, 7.32], "O77": [3.95, 5.13, 5.07], "O78": [0.63, 4.86, 1.51], "O79": [2.07, 3.58, 6.47], "O80": [9.56, 1.25, 7.92], "O81": [6.06, 2.41, 4.31], "O82": [9.23, -0.46, 2.68], "O85": [6.56, 5.26, 0.4], "O86": [10.37, 3.71, 7.48], "O87": [1.2, 6.17, 4.6], "O88": [5.62, 9.22, 1.32], "O90": [2.45, 3.2, 3.48], "O91": [2.74, 2.46, 8.62], "O92": [1.6, 0.45, 3.45], "O93": [9.01, 9.3, 0.12], "O94": [6.32, 9.39, 3.83], "O95": [9.61, 5.97, 5.95], "O96": [2.78, 0.31, 7.2], "O99": [8.14, 6.14, 8.36], "O100": [9.53, 5.66, 2.86], "O101": [5.3, 2.32, 10.83], "O102": [2.26, 2.2, 1.12], "O103": [1.49, 5.22, 8.85], "O104": [8.37, 10.28, 5.54], "S105": [6.66, 1.92, 8.52]}}, {"charge": "0", "unpaired_electrons": 1, "carriers": "on or beside the defect", "lowest_of_the_charges_tried_at_fermi_levels": "above 3.49 eV", "formation_energy_in_r2scan_ev": 4.95, "bonds_of_the_added_S": "O at 1.53, O at 1.56 Å", "atoms_with_most_spin": [{"atom": "S105", "spin": 0.59}, {"atom": "O44", "spin": 0.15, "from_the_added_atom_angstrom": 1.5, "bonds": "S at 1.53, Ga at 1.93 Å"}, {"atom": "O52", "spin": 0.11, "from_the_added_atom_angstrom": 1.6, "bonds": "S at 1.56, Ga at 1.95, Ga at 2.12 Å"}], "unpaired_electrons_tried_in_either_method": [1], "starts": {"HSE06": 1, "r²SCAN": 27}, "largest_force_ev_per_angstrom": 0.026, "relaxed_positions_of_atoms_that_moved_over_0.15_angstrom": {"Ga3": [0.2, 8.5, 8.65], "Ga5": [4.7, 9.03, 3.05], "Ga7": [6.87, 8.99, 5.51], "Ga10": [5.4, 0.54, 0.92], "Ga11": [3.12, 2.14, 6.82], "Ga12": [8.89, 1.35, 6.13], "Ga22": [5.5, 1.5, 5.78], "Ga27": [2.86, 10.07, 8.84], "Ga28": [0.34, 1.64, 0.51], "Ga29": [8.8, 0.02, 9.21], "Ga31": [2.49, 0.32, 1.68], "Ga32": [0.48, 1.88, 3.81], "Ga38": [0.22, 7.02, 5.95], "O44": [6.9, 0.36, 9.17], "O45": [1.12, 9.92, 9.15], "O48": [5.51, 10.18, 6.1], "O52": [6.99, 1.6, 7.03], "O54": [3.74, 1.55, 5.1], "O56": [10.29, 2.38, 2.1], "O59": [0.72, 10.42, 1.06], "O61": [7.92, 3.42, 1.74], "O63": [10.3, 0.98, 4.9], "O64": [4.83, 2.95, 6.97], "O65": [0.37, 3.59, 4.51], "O73": [3.59, 0.36, 10.38], "O74": [8.58, 3.05, 5.29], "O76": [0.99, 7.47, 7.46], "O79": [2.15, 3.69, 6.55], "O80": [9.43, 1.16, 7.87], "O81": [6.05, 2.44, 4.3], "O91": [2.62, 2.4, 8.65], "O92": [1.58, 0.43, 3.42], "O97": [7.11, 0.71, 1.81], "O101": [5.28, 2.31, 10.79], "O102": [2.16, 2.15, 1.06], "S105": [6.27, 1.53, 8.41]}}]}